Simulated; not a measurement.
{"formula": "CaMgSi2O6", "space_group": "C2/c", "property": "the electronic and static permittivities, Born charges and optical vibrations at Γ", "method": {"name": "the dielectric response, starting from the crystal as relaxed in PBEsol", "program": "our DFT code", "run_in": "PBEsol", "as_run": ["Our DFT code calculated the response to a field and the vibrations at Γ by perturbation theory in PBEsol, for the relaxed crystal."], "by_quantity": ["birefringence: PBEsol, of the electrons alone, at long wavelengths; in size", "refractive index: PBEsol, of the electrons alone, at long wavelengths"], "in_general": "Perturbation theory gives the electronic permittivity and, except in most magnets, the Born charges. Where it can't take the ground state's functional, another stands in. Harmonic vibrations give the ions' part. Against measurements, r²SCAN's electronic permittivity was typically 5% off (HSE06's 2%), at worst 31% high or 66% low, and the top frequency 3%. Across 120 crystals, r²SCAN's static permittivity was typically 4% off below 20, and 21% above. Our DFT code gives the electrons' response and force constants. A repeat uses VASP. Our own scripts take slopes where runs give only forces or Berry phases, impose symmetry and sum rules, find the modes, and apply Gonze and Lee's formulas."}, "notes": ["Our DFT code calculated the response to a field and the vibrations at Γ by perturbation theory in PBEsol, for the relaxed crystal."], "structure": {"cell": {"a": 9.772, "b": 8.898, "c": 5.266, "beta": 106.07}, "sites": [["Ca", "4e", 0, 0.1991, 0.25], ["Mg", "4e", 0, 0.5912, 0.25], ["Si", "8f", 0.2136, 0.0941, 0.7682], ["O", "8f", 0.1149, 0.4113, 0.1429], ["O", "8f", 0.1377, 0.2517, 0.6769], ["O", "8f", 0.1485, 0.0179, 0.0018]], "relaxed_in": "PBEsol", "starting_structure": "a measured one from the Crystallography Open Database"}, "values": {"electronic_permittivity": 3.06, "static_permittivity": 8.6, "refractive_index": 1.749, "birefringence": 0.041, "lowest_optical_vibration_at_Γ_in_cm⁻¹": 110, "highest_vibration_at_Γ_without_the_longitudinal_shift_in_cm⁻¹": 1043, "highest_vibration_at_Γ_with_the_longitudinal_shift_in_cm⁻¹": 1107}, "notes_on_the_results": {"notes": ["Electronic permittivity ε∞, with the ions held: 3.04 along b, and from 3.00 to 3.14 in the plane of a and c, with a mean of 3.06. Well below the gap and above the vibrations, the mean gives a refractive index of 1.749, and the birefringence is 0.041.", "Born charges in e, as means over directions: Ca +2.46, Mg +2.15, Si +3.15, O1 −1.79 (principal values −2.23, −1.61 and −1.53), O2 −1.78 (principal values −2.21, −1.76 and −1.37), O3 −1.89 (principal values −2.82, −1.45 and −1.39).", "Static permittivity, with the ions free and the cell held: 7.86 along b, and from 7.99 to 9.94 in the plane of a and c, with a mean of 8.60. Of the 5.54 that the ions add to the mean, 1.13 comes from the vibration at 133 cm⁻¹ (kinetic energy 61% Ca and 28% O), 0.79 from that at 431 cm⁻¹ (62% O, 20% Mg and 18% Si) and 0.49 from that at 293 cm⁻¹ (43% O, 40% Mg and 13% Si). The polar vibrations' mean frequency, weighted by what each adds and taken over inverse squares, is 230 cm⁻¹.", "Optical vibrations at Γ, without the longitudinal shift, run from 110 to 1043 cm⁻¹, and number 57. The lowest one's kinetic energy is 76% Ca, 12% Si and 10% O, and the highest one's 57% O and 43% Si. With the field that a long polar wave brings, the highest frequency in any direction is 1107 cm⁻¹."]}, "run_times": {"this_calculation": ["Our DFT code, PBEsol DFPT Γ-point phonons, permittivity and Born charges with their ground state (20 atoms, 45 k-points, 96-point k-mesh for the field's response in a reduced basis): 66 s on 16 vCPUs (AMD EPYC)."]}}